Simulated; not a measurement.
{"formula": "CaScH5", "space_group": "C2/c", "property": "electric field gradients and quadrupole couplings", "method": {"name": "r²SCAN", "program": "dft", "known_error": "In our tests on 74 crystals, 83 quadrupole couplings of various elements lay typically 10% from the measured ones, and within 25% four times in five, though small ones can be far off."}, "notes": ["The gradients are for atoms at rest. Vzz is the tensor's principal value of largest size. A coupling is the size of eQVzz/h, for the isotope's tabulated quadrupole moment Q (Stone, IAEA, INDC(NDS)-0833, 2021). A site's number counts its element's sites in the structure's order.", "Our tests had no ²H.", "The remaining notes are on the crystal's structure and ground state.", "The gap in r²SCAN is typically 20 to 30% too narrow, by our tests."], "caution": "Some of these results are doubtful; see the notes after them.", "values": {"sites": {"Ca": {"Vzz_1e21_V_per_m2": -1.47, "asymmetry": 1.0, "isotope": "43Ca", "quadrupole_coupling_size_MHz": 1.45, "highest_NQR_line_MHz": 0.278}, "Sc": {"Vzz_1e21_V_per_m2": 3.22, "asymmetry": 0.21, "Vzz_axis": "at 55° to the line to its nearest atom, an H", "isotope": "45Sc", "quadrupole_coupling_size_MHz": 17.1, "highest_NQR_line_MHz": 3.65}, "H1": {"Vzz_1e21_V_per_m2": 0.48, "asymmetry": 0.17, "isotope": "2H", "quadrupole_coupling_size_MHz": 0.033, "highest_NQR_line_MHz": 0.027}, "H2": {"Vzz_1e21_V_per_m2": 0.23, "asymmetry": 0.01, "isotope": "2H", "quadrupole_coupling_size_MHz": 0.016, "highest_NQR_line_MHz": 0.012}, "H3": {"Vzz_1e21_V_per_m2": -0.49, "asymmetry": 0.73, "isotope": "2H", "quadrupole_coupling_size_MHz": 0.034, "highest_NQR_line_MHz": 0.031}}}, "structure": {"cell": {"a": 3.888, "b": 14.187, "c": 5.082, "beta": 92.62}, "sites": [["Ca", "4e", 0, 0.1741, 0.25], ["Sc", "4e", 0, 0.4254, 0.25], ["H", "4e", 0, 0.8739, 0.25], ["H", "8f", 0.0036, 0.3141, 0.0073], ["H", "8f", 0.229, 0.463, 0.5953]], "relaxed_in": "r²SCAN", "starting_structure": "a calculated one, made by putting other elements into a structure from the Materials Project or the Crystallography Open Database and relaxing it with the learned potential PET-OMat"}, "ground_state": {"method": "r²SCAN", "program": "dft", "energy_above_hull_meV_per_atom": 34, "magnetic_order": "none"}, "notes_on_the_results": {"notes": ["Where the asymmetry is near 1, Vzz's sign and axis say little."]}, "run_times": {"this_property": ["r²SCAN single point with electric field gradients (14 atoms, 270 k-points): 14 s on 4 vCPUs (Intel Xeon)."]}}